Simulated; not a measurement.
{"formula": "Bi(TeO3)F", "space_group": "P2_1/m", "property": "Bader charges", "method": {"name": "r²SCAN, with Bader's analysis of the density", "program": "our DFT code", "known_error": "In our tests on over 100 crystals, our DFT code's and VASP's mean charges of an element differed by 0.01 e in the median, and by about 0.3 e at most, in perchlorates, where our DFT code's match a calculation with all the electrons."}, "notes": ["A Bader charge is not an oxidation state: in a salt it's usually smaller, and in an alloy it also counts how the atoms share the space.", "Our own script averages the atoms' charges, and gives any maximum of the density on a bond between two like atoms of a non-metal or metalloid to those atoms.", "The values leave out spin–orbit coupling.", "The remaining notes are on the crystal's structure and ground state.", "With spin–orbit coupling a gap in r²SCAN is usually too narrow, so it needn't be nearer the real one than the gap without."], "values": {"mean_charges_e": {"Bi": 2.14, "Te": 2.34, "O": -1.24, "F": -0.78}, "mean_basin_volumes_Å3": {"Bi": 19.1, "Te": 24.1, "O": 17.1, "F": 17.2}}, "structure": {"cell": {"a": 4.567, "b": 7.241, "c": 6.779, "beta": 87.87}, "sites": [["Bi", "2e", 0.1035, 0.25, 0.1387], ["Te", "2e", 0.7941, 0.25, 0.6446], ["O", "2e", 0.114, 0.25, 0.4638], ["O", "4f", 0.0766, 0.5668, 0.1848], ["F", "2e", 0.6337, 0.25, 0.1998]], "relaxed_in": "r²SCAN", "starting_structure": "a calculated one, made by putting other elements into a structure from the Materials Project or the Crystallography Open Database and relaxing it with the learned potential PET-OMat"}, "ground_state": {"method": "r²SCAN", "program": "our DFT code", "energy_above_hull_meV_per_atom": 35, "magnetic_order": "none"}, "notes_on_the_results": {"notes": ["The remaining notes are on the crystal's structure and ground state.", "The crystal lies 35 meV per atom above another structure of this formula, one built by analogy with a form of BiSeO₃F, in space group Pca2_1.", "Without spin–orbit coupling, a wide gap in r²SCAN of an oxide of Bi is typically within about 10% of the measured edge of absorption."]}, "run_times": {"this_property": ["Our DFT code, r²SCAN single point with Bader charges (12 atoms, 200 k-points): 26 s on 4 vCPUs (AMD EPYC)."]}}